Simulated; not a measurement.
{"formula": "Sr3PtAu3", "space_group": "C2/m", "property": "relaxed structure and formation energy", "method": {"name": "r²SCAN", "program": "our DFT code", "known_error": "On alloys and other crystals with few anions or none in our tests, it missed measured formation enthalpies by 0.05 eV per atom and volumes by 1.5% on average. Its competing phases and elements may have used any of our builds. Put on one zero, their energies agreed within 0.13 meV per atom in nine of ten, but about one magnetic run in fifty ended in another state."}, "notes": ["A learned potential took the relaxation's first steps, and DFT finished it. No distortion of lower symmetry was looked for, except any that an order of spins or orbitals brings, so the crystal may be unstable against one.", "The values with spin–orbit coupling rest on a further run, with no atom moved. All the others leave it out. In our tests on six compounds, our DFT code and VASP differed by 0.01 eV per atom on average in the coupling's effect on the formation energy.", "The hull is built from a list of measured and predicted phases of these elements, in the same method. Most of those were relaxed by a learned potential and then loosely by DFT, which in a few left the potential's cell as it was.", "In our tests the cohesive energies of 22 transition metals missed by 0.4 eV per atom on average, and a compound carries its elements' errors in proportion.", "The states at the Fermi level are averaged over about 0.1 eV.", "A label such as Sr1 counts that element's sites, in the structure's order.", "The formation energy is relative to fcc Sr (ferromagnetic in r²SCAN, unlike the real metal; the moments lower that metal by about 8 meV per Sr atom), fcc Pt and fcc Au.", "Our list of phases has no other structure of this formula, so none was compared."], "structure": {"cell": {"a": 11.445, "b": 4.381, "c": 16.377, "beta": 110.23}, "sites": [["Sr", "4i", 0.0752, 0, 0.4046], ["Sr", "4i", 0.1001, 0, 0.9218], ["Sr", "4i", 0.2574, 0, 0.2336], ["Pt", "4i", 0.2487, 0, 0.6342], ["Au", "4i", 0.3825, 0, 0.4415], ["Au", "4i", 0.3849, 0, 0.9247], ["Au", "4i", 0.4639, 0, 0.7717]], "relaxed_in": "r²SCAN", "before_relaxation": {"source": "a calculated one from the Alexandria database", "space_group": "C2/m", "cell": {"a": 11.55, "b": 4.393, "c": 16.57, "beta": 110.05}, "sites": [["Sr", "4i", 0.0748, 0, 0.4044], ["Sr", "4i", 0.1, 0, 0.9221], ["Sr", "4i", 0.2562, 0, 0.2338], ["Pt", "4i", 0.2508, 0, 0.635], ["Au", "4i", 0.3825, 0, 0.4415], ["Au", "4i", 0.3835, 0, 0.9247], ["Au", "4i", 0.4661, 0, 0.7719]]}}, "values": {"formation_energy_eV_per_atom": -0.812, "energy_above_hull_meV_per_atom": 32, "cohesive_energy_eV_per_atom": 3.86, "band_gap_eV": 0.0, "states_at_fermi_level_per_eV_per_atom": 0.37, "unenhanced_sommerfeld_coefficient_mJ_per_K2_per_mol_of_atoms": 0.87, "density_g_per_cm3": 9.04, "volume_Å3_per_atom": 27.52, "magnetic_order": "none", "formation_energy_with_spin_orbit_eV_per_atom": -0.794, "band_gap_with_spin_orbit_eV": 0.0, "states_at_fermi_level_with_spin_orbit_per_eV_per_atom": 0.39, "dimensions_of_bonding": 3, "is_polar": false, "nearest_neighbours_Å": {"Pt–Au": 2.7, "Au–Au": 2.71, "Sr–Pt": 3.1, "Sr–Au": 3.21}, "neighbours": {"Sr1": "4 Pt (2 at 3.19, 1 at 3.54 and 1 at 3.59 Å) and 7 Au at 3.25 to 3.53 Å", "Sr2": "7 Au at 3.24 to 3.31 Å and 6 Sr at 3.98 to 4.13 Å", "Sr3": "2 Pt at 3.10 Å, 6 Au at 3.21 to 3.35 Å and 4 Sr (1 at 4.00, 1 at 4.03 and 2 at 4.10 Å)", "Pt": "3 Au at 2.70 Å and 6 Sr at 3.10 to 3.59 Å", "Au1": "2 Pt at 2.70 Å, 1 Au at 2.71 Å and 6 Sr at 3.21 to 3.36 Å", "Au2": "2 Au at 2.92 and 2.94 Å (105° apart) and 7 Sr at 3.24 to 3.35 Å", "Au3": "1 Pt at 2.70 Å, 1 Au at 2.94 Å and 7 Sr at 3.22 to 3.53 Å"}, "lowest_mixture_of_other_formulas": [{"formula": "Sr3Au4", "space_group": "Immm", "share_of_atoms": 0.667, "formation_energy_eV_per_atom": -0.812, "structure_is_by_analogy": true}, {"formula": "Sr2Pt3", "space_group": "Cmce", "share_of_atoms": 0.238, "formation_energy_eV_per_atom": -0.945, "structure_is_from": "OQMD"}, {"formula": "SrAu", "space_group": "P2_1/m", "share_of_atoms": 0.095, "formation_energy_eV_per_atom": -0.822, "structure_is_from": "the Materials Project"}], "energy_above_that_mixture_meV_per_atom": 32}, "notes_on_the_results": {"notes": ["No lower state came from starting with parallel spins."]}, "run_times": {"relaxation_and_ground_state": ["The learned potential PET-MAD, first guess at the structure, which DFT may not use (14 atoms): 11 s on 4 vCPUs (Intel Xeon).", "Our DFT code, r²SCAN single point (14 atoms, 36 k-points, spin-polarised): 34 s on 4 vCPUs (Intel Xeon).", "Our DFT code, r²SCAN single point, 4 runs (14 atoms): from 14 s (108 k-points, light settings) to 24 s (225 k-points) on 16 vCPUs (Intel Xeon), summing to 78 s.", "Our DFT code, r²SCAN relaxation (14 atoms, 120 k-points, 5 steps): 11 s on 16 vCPUs (AMD EPYC).", "Our DFT code, r²SCAN single point with band energies (14 atoms, 120 k-points, bands at 183 k-points): 56 s on 16 vCPUs (Intel Xeon).", "Our DFT code, r²SCAN single point with density of states (14 atoms, 64 k-points, 512-point k-mesh for the density of states): 39 s on 16 vCPUs (Intel Xeon).", "Our DFT code, r²SCAN+SOC single point with density of states (14 atoms, 64 k-points, 512-point k-mesh for the density of states): 54 s on 16 vCPUs (AMD EPYC).", "Together these used 66 vCPU-minutes."]}}